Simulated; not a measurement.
{"film": "amorphous SiO₂ with one OH group to six Si", "guest": "Co", "charge": "+1", "method": "Plane-wave PAW DFT in our DFT code, at Γ, in fixed periodic cells with one added atom of the guest. Many starts were proposed by a learned potential, and r²SCAN found every structure here, with a cutoff of 330 eV, coarse grids and a held total spin. Energies are single points at those structures, with a free spin and the program's search for lower electronic states, in r²SCAN, r²SCAN+rVV10 and PBEsol at 570 eV, and in HSE06 and DD-PBE0 at 510 eV. (The cutoffs are smooth, and the program's warnings quote their upper ends, 10% higher.) Another method may prefer another site, spin or path than r²SCAN's. DD-PBE0 is PBE0 with 1/ε∞ of exact exchange, here 0.47. A full shell with a wide gap was tested for a magnetic state only in r²SCAN. There is no spin–orbit coupling, and no thermal or zero-point term. A cell's highest filled and lowest empty Kohn–Sham levels are given where they lie at the guest, shifted for its images, which can put them outside the gap.", "cells": "The film is modelled by 5 periodic cells, with no surface, which were chosen from 12 for a low energy and a wide gap. Each was built from chosen groups, with no dangling bond, by Wooten, Winer and Weaire's bond switching on our own rough springs, at a chosen 2.15 g/cm³, so its chemistry is assumed, and a deposited film has more defects. The learned potential PET-MAD-S 1.6 then relaxed each, with or without a brief anneal, and kept whichever of 60 or more local disturbances lowered it, and r²SCAN+rVV10 relaxed it to zero stress. This record uses 3 of them.", "check_against_measurements": "This film and charge haven't been checked. In the method's main check, which it missed, singly charged ions' barriers in SiO₂ and As₂Se₃ were about a quarter too low. Six looser comparisons were from 56% too low to 31% too high, and four disputed or doubtful measurements were missed by factors of 2 to 9.", "known_errors": "Cells' barriers scatter by a median 21% of their mean. A missed chain leaves a barrier too high, and a missed site too low. Searched twice as hard from another seed, 11 barriers under 2.8 eV moved by a mean of 7% (37% at worst). Higher ones are usually too high: 11 moved by a mean of 12% (39% at worst), mostly downwards. The RPA, at r²SCAN's structures, differed from 113 full shells' barriers by a mean of 4%, and VASP's r²SCAN from 14 barriers by 1%. In cells four times as large, 9 barriers at charge +1 moved by a mean of 1.4%, and 3 other saddles weren't found again. Real films have rarer and deeper traps, and other defects, than a few small cells do.", "film_alone": {"atoms_in_a_cell": {"Si": 36, "O": 75, "H": 6}, "density_g_per_cm3": 2.2, "r²SCAN_permittivity_at_Γ_as_a_median_of_three_cells": {"static": 3.94, "optical": 2.13}, "gap_at_Γ_eV": {"r²SCAN": 6.36, "r²SCAN+rVV10": 6.23, "PBEsol": 5.64, "HSE06": 7.5, "DD-PBE0": 10.59}}, "definitions": "A cell's barrier is the highest top on the lowest chain of hops found that takes the guest from its lowest site to a site at least 10 Å away, and counts from the lowest site. The search, in r²SCAN, pulled the guest from the low sites in many directions, ran elastic bands between some of them, converged the saddles that mattered, and relaxed to both sides of each. The other methods were run only at the first site and r²SCAN's one or two highest tops, so they can miss their own highest. It's that atom's own barrier, with no field and no other defect. The charge is the whole cell's, and the barrier has no correction for its images. The film's strain energy is that of its atoms as they stand, with the guest taken away, over the untouched film. Its lasting change compares the last site with the first, each emptied and relaxed. Two of the film's atoms count as bonded up to 0.33 Å over their covalent radii's sum, unless both are Si, Ge, B or P and they share two or more N, O or C neighbours. A bond is listed as broken or made only if their distance also changes by over 0.5 Å, and a metal's contacts with metals, Si or Ge aren't listed.", "this_charge's_mean_energy_over_the_stablest_at_mid-gap_eV": {"r²SCAN": 0.25, "HSE06": 0.0}, "mean_barrier_eV": {"r²SCAN": 0.89, "r²SCAN+rVV10": 0.89, "PBEsol": 0.86, "HSE06": 0.88, "DD-PBE0": 0.92}, "methods_spread_percent_of_r²SCAN's": 7, "methods_agree_on_the_cells'_order": false, "rates": {"about": "log₁₀ of the rate a second of such a move, from each method's mean barrier, with an assumed prefactor of 10¹³ a second, no field, and the film and the charge unchanged. An error of 0.2 eV is 1.5 powers of ten at 400 °C.", "100 °C": {"r²SCAN": 1.0, "r²SCAN+rVV10": 1.0, "PBEsol": 1.4, "HSE06": 1.1, "DD-PBE0": 0.6, "r²SCAN's_slowest_and_fastest_cells": [-2.9, 4.0]}, "400 °C": {"r²SCAN": 6.3, "r²SCAN+rVV10": 6.3, "PBEsol": 6.6, "HSE06": 6.4, "DD-PBE0": 6.1, "r²SCAN's_slowest_and_fastest_cells": [4.2, 8.0]}}, "by_cell": {"cell 1": {"search": "173 pulls and 5 bands met 108 sites and 21 converged saddles, in 6,467 force calls, of which the last 3,875 gained little or nothing.", "barrier_eV": {"r²SCAN": 1.18, "r²SCAN+rVV10": 1.16, "PBEsol": 1.15, "HSE06": 1.27, "DD-PBE0": 1.36}, "r²SCAN": {"lowest_site": {"film's_bonds_changed": "none", "neighbours_Å": "O 2.01, O 2.04, O 2.22", "guest's_Bader_charge_e": 0.82, "cell's_moment_μB": 2.0, "guest's_Hirshfeld_moment_μB": 1.92, "highest_filled_level": {"over_the_film's_valence_edge_eV": 3.11, "share_on_the_guest": 0.9}, "lowest_empty_level": {"over_the_film's_valence_edge_eV": 5.08, "share_on_the_guest": 0.46}, "film's_strain_energy_eV": 0.52, "atoms_within_3.6_Å_of_the_guest_xyz": "O -0.04 -1.94 -0.50; O -0.62 1.88 0.50; O 2.17 0.40 -0.26; H 0.61 -2.11 -1.21; O -2.54 0.32 -0.09; H -0.74 2.15 1.44; Si -2.00 1.83 -0.41; O 0.11 0.10 -2.88; O -1.59 1.90 -1.96; Si 3.02 -1.02 -0.25; Si 2.72 1.66 0.66; Si -0.24 -3.27 0.48; O 2.80 -1.48 1.27; O 2.21 1.50 2.15; Si -1.31 0.83 -3.15; O 2.53 -2.12 -1.32"}, "highest_top": {"distance_from_the_lowest_site_Å": 8.2, "film's_bonds_changed_since_then": "none", "neighbours_Å": "O 1.97, O 1.98, O 2.33", "guest's_Bader_charge_e": 0.78, "cell's_moment_μB": 2.0, "guest's_Hirshfeld_moment_μB": 1.9, "highest_filled_level": {"over_the_film's_valence_edge_eV": 2.43, "share_on_the_guest": 0.89}, "lowest_empty_level": {"over_the_film's_valence_edge_eV": 4.82, "share_on_the_guest": 0.7}, "film's_strain_energy_eV": 0.81, "atoms_within_3.6_Å_of_the_guest_xyz": "O 0.95 -0.92 1.46; O -1.08 0.88 -1.41; O 0.98 2.05 -0.51; O -2.67 -0.31 0.20; Si -0.22 2.28 -1.58; Si 1.83 0.30 2.18; Si 0.21 -2.41 1.59; Si -2.57 0.15 -1.35; O -1.38 -2.11 1.64; Si 2.58 1.62 -0.44; O 2.76 0.92 1.01; O 0.68 1.28 2.73; O 1.82 -1.92 -1.64; O 0.60 -3.21 0.26; O 2.85 0.54 -1.62; Si -2.76 -1.23 1.54"}, "hops": [{"top_eV": 0.68, "neighbours_at_the_top_Å": "O 1.91, O 2.02, O 2.29", "next_site_eV": 0.47, "neighbours_there_Å": "O 1.94, O 2.13, O 2.25, O 2.28", "guest_moves_Å": 2.3, "film's_largest_move_Å": 0.5}, {"top_eV": 1.04, "top_is": "the highest point of a pull or a band, as no saddle converged", "neighbours_at_the_top_Å": "O 2.02, O 2.11, O 2.28", "next_site_eV": 0.5, "neighbours_there_Å": "O 1.93, O 2.02, O 2.22", "guest_moves_Å": 1.8, "film's_largest_move_Å": 2.5, "lesser_sites_passed": 1}, {"top_eV": 0.64, "neighbours_at_the_top_Å": "O 2.01, O 2.04", "next_site_eV": 0.44, "neighbours_there_Å": "O 2.08, O 2.11, O 2.12", "guest_moves_Å": 1.5, "film's_largest_move_Å": 1.2}, {"top_eV": 1.18, "neighbours_at_the_top_Å": "O 1.97, O 1.98, O 2.33", "next_site_eV": 0.97, "neighbours_there_Å": "O 2.11, O 2.20, O 2.27, O 2.27, O 2.37", "guest_moves_Å": 6.0, "film's_largest_move_Å": 1.5, "lesser_sites_passed": 5}], "film's_bonds_changed_at_the_end": "none", "lasting_change_in_the_film_eV": 0.08}}, "cell 2": {"search": "247 pulls and 10 bands met 131 sites and 28 converged saddles, in 8,828 force calls, of which the last 4,231 gained little or nothing.", "barrier_eV": {"r²SCAN": 0.83, "r²SCAN+rVV10": 0.86, "PBEsol": 0.76, "HSE06": 0.68, "DD-PBE0": 0.66}, "r²SCAN": {"lowest_site": {"film's_bonds_changed": "none", "neighbours_Å": "O 1.94, O 1.98, O 2.52", "guest's_Bader_charge_e": 0.8, "cell's_moment_μB": 2.0, "guest's_Hirshfeld_moment_μB": 1.94, "highest_filled_level": {"over_the_film's_valence_edge_eV": 2.48, "share_on_the_guest": 0.9}, "lowest_empty_level": {"over_the_film's_valence_edge_eV": 5.04, "share_on_the_guest": 0.65}, "film's_strain_energy_eV": 0.59, "atoms_within_3.6_Å_of_the_guest_xyz": "O 1.53 -0.22 -1.17; O -1.67 0.26 1.04; O 0.13 -0.86 2.36; H 2.39 -0.45 -0.79; Si -1.37 -0.29 2.59; O -0.16 -0.08 -3.05; Si 1.41 0.10 -2.82; Si -3.14 0.27 0.24; O -2.85 1.13 -1.08; O -0.23 3.36 0.52"}, "highest_top": {"distance_from_the_lowest_site_Å": 6.3, "film's_bonds_changed_since_then": "none", "neighbours_Å": "O 2.06, O 2.16", "guest's_Bader_charge_e": 0.83, "cell's_moment_μB": 2.0, "guest's_Hirshfeld_moment_μB": 1.96, "highest_filled_level": {"over_the_film's_valence_edge_eV": 2.52, "share_on_the_guest": 0.92}, "lowest_empty_level": {"over_the_film's_valence_edge_eV": 4.62, "share_on_the_guest": 0.43}, "film's_strain_energy_eV": 0.7, "atoms_within_3.6_Å_of_the_guest_xyz": "O -1.78 -0.91 0.51; O 1.46 0.56 1.49; O 0.58 1.86 -1.79; H 0.64 2.40 -0.98; O -1.74 -0.94 -2.01; Si -2.42 -1.72 -0.78; Si 1.02 2.00 2.25; Si -2.53 -0.43 1.91; O 0.59 2.97 1.05; Si 2.96 -0.15 1.58; O 3.42 -0.46 0.07; O -1.48 -0.92 3.03; H -2.04 1.69 2.31; O -2.73 1.16 1.89"}, "hops": [{"top_eV": 0.71, "neighbours_at_the_top_Å": "O 1.99, O 2.16", "next_site_eV": 0.12, "neighbours_there_Å": "O 1.96, O 2.03, O 2.18", "guest_moves_Å": 3.9, "film's_largest_move_Å": 1.4, "lesser_sites_passed": 3}, {"top_eV": 0.42, "neighbours_at_the_top_Å": "O 2.02, O 2.20, O 2.27", "next_site_eV": 0.21, "neighbours_there_Å": "O 2.00, O 2.18, O 2.22, O 2.44", "guest_moves_Å": 2.6, "film's_largest_move_Å": 1.2, "lesser_sites_passed": 2}, {"top_eV": 0.81, "neighbours_at_the_top_Å": "O 2.06, O 2.37, O 2.43", "next_site_eV": 0.54, "neighbours_there_Å": "O 1.96, O 1.99, O 2.26", "guest_moves_Å": 3.5, "film's_largest_move_Å": 0.8, "lesser_sites_passed": 1}, {"top_eV": 0.83, "neighbours_at_the_top_Å": "O 2.06, O 2.16", "next_site_eV": 0.22, "neighbours_there_Å": "O 2.18, O 2.22, O 2.29, O 2.43", "guest_moves_Å": 3.1, "film's_largest_move_Å": 1.3, "lesser_sites_passed": 1}, {"top_eV": 0.67, "top_is": "the highest point of a pull or a band, as no saddle converged", "neighbours_at_the_top_Å": "O 1.90, O 1.97", "next_site_eV": 0.52, "neighbours_there_Å": "O 1.94, O 2.06, O 2.22", "guest_moves_Å": 2.0, "film's_largest_move_Å": 0.8, "lesser_sites_passed": 1}, {"top_eV": 0.74, "neighbours_at_the_top_Å": "O 1.98, O 2.10, O 2.26", "next_site_eV": 0.47, "neighbours_there_Å": "O 1.98, O 2.11, O 2.31, O 2.47", "guest_moves_Å": 2.8, "film's_largest_move_Å": 1.9, "lesser_sites_passed": 2}], "film's_bonds_changed_at_the_end": "none", "lasting_change_in_the_film_eV": 0.07}}, "cell 3": {"search": "198 pulls and 6 bands met 79 sites and 23 converged saddles, in 5,825 force calls, of which the last 3,720 gained little or nothing.", "barrier_eV": {"r²SCAN": 0.66, "r²SCAN+rVV10": 0.65, "PBEsol": 0.67, "HSE06": 0.7, "DD-PBE0": 0.73}, "r²SCAN": {"lowest_site": {"film's_bonds_changed": "none", "neighbours_Å": "O 2.12, O 2.17, O 2.19, O 2.32", "guest's_Bader_charge_e": 0.83, "cell's_moment_μB": 2.0, "guest's_Hirshfeld_moment_μB": 1.92, "highest_filled_level": {"over_the_film's_valence_edge_eV": 3.51, "share_on_the_guest": 0.91}, "film's_strain_energy_eV": 0.54, "atoms_within_3.6_Å_of_the_guest_xyz": "O -0.49 1.95 -0.66; O 0.87 -1.72 -0.99; O 1.71 0.18 1.34; O -1.41 -1.00 1.55; H 0.84 -2.59 -0.56; H 1.77 0.90 1.98; Si 2.38 -1.33 -1.57; Si 0.36 3.14 0.15; O 2.10 -0.01 -2.47; Si -1.76 -2.55 1.06; Si -1.47 2.16 -2.01; O 0.48 2.78 1.72; Si 2.87 -1.00 1.28; Si -0.99 -0.79 3.15; O -1.99 -2.73 -0.52; O -2.76 1.23 -1.76; O 3.32 -1.09 -0.28"}, "highest_top": {"distance_from_the_lowest_site_Å": 3.2, "film's_bonds_changed_since_then": "none", "neighbours_Å": "O 2.07, O 2.10, O 2.20, O 2.27", "guest's_Bader_charge_e": 0.81, "cell's_moment_μB": 2.0, "guest's_Hirshfeld_moment_μB": 1.89, "highest_filled_level": {"over_the_film's_valence_edge_eV": 3.04, "share_on_the_guest": 0.92}, "film's_strain_energy_eV": 0.61, "atoms_within_3.6_Å_of_the_guest_xyz": "O 0.93 1.62 -0.88; O -0.95 -0.64 1.76; O -0.84 -1.08 -1.72; O 0.36 -2.21 0.36; Si 0.35 2.69 0.25; Si -0.60 -2.52 -0.94; H -1.27 -0.07 2.47; Si -0.05 -2.02 1.95; O -1.24 2.56 0.31; O 1.00 2.19 1.65; Si 0.99 1.81 -2.52; O 0.74 0.37 -3.19; Si -0.52 -0.64 -3.28; O 2.73 0.21 2.11; H 3.27 1.01 -0.52; O 3.24 0.35 -1.22"}, "hops": [{"top_eV": 0.66, "neighbours_at_the_top_Å": "O 2.07, O 2.10, O 2.20, O 2.27", "next_site_eV": 0.06, "neighbours_there_Å": "O 2.03, O 2.03, O 2.29", "guest_moves_Å": 4.8, "film's_largest_move_Å": 0.9, "lesser_sites_passed": 3}, {"top_eV": 0.51, "neighbours_at_the_top_Å": "O 2.04, O 2.18, O 2.32, O 2.36", "next_site_eV": 0.37, "neighbours_there_Å": "O 1.97, O 2.07, O 2.16", "guest_moves_Å": 2.4, "film's_largest_move_Å": 1.2, "lesser_sites_passed": 1}, {"top_eV": 0.62, "neighbours_at_the_top_Å": "O 2.10, O 2.11, O 2.44", "next_site_eV": 0.01, "neighbours_there_Å": "O 2.12, O 2.17, O 2.19, O 2.31", "guest_moves_Å": 4.9, "film's_largest_move_Å": 1.0, "lesser_sites_passed": 4}], "film's_bonds_changed_at_the_end": "none", "lasting_change_in_the_film_eV": 0.0}}}, "run_times": ["further relaxations at one charge, in r²SCAN at the searches' cutoff, in our DFT code, 3 runs (118 atoms): 172 to 235 s each on one H100.", "a stretch of the search for hops, in r²SCAN at the searches' cutoff, in our DFT code, 3 runs (118 atoms): 2,558 to 3,691 s each on one H100.", "single points in r²SCAN, with the search for lower states, in our DFT code, 10 runs (117 to 118 atoms): 67 to 1,203 s each on 8 vCPUs (AMD EPYC, Intel Xeon).", "single points in r²SCAN, then r²SCAN+rVV10, then PBEsol, with the search for lower states, in our DFT code, 9 runs (118 atoms): 329 to 1,620 s each on 8 vCPUs (AMD EPYC, Intel Xeon).", "single points in HSE06, then DD-PBE0, with the search for lower states, in our DFT code, 9 runs (118 atoms): 46 to 90 s each on one H100.", "relaxations of the film with the guest taken out, in r²SCAN at the searches' cutoff, in our DFT code, 3 runs (117 atoms): 194 to 937 s each on 4 vCPUs (AMD EPYC, Intel Xeon).", "bands that could complete a lower chain, in r²SCAN at the searches' cutoff, in our DFT code (118 atoms): 223 s on one H100."]}